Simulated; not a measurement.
{"formula": "KNaB2Cl8", "space_group": "R-3", "property": "spin–orbit splittings at the band edges", "method": {"name": "r²SCAN with spin–orbit coupling", "program": "dft", "known_error": "In our tests on 11 semiconductors with no atom heavier than tellurium, r²SCAN's split-off energies were typically 5% under the measured ones (in Carrier and Wei, arXiv:cond-mat/0403409), while its gaps are usually too narrow, and its spin splittings have had only one test against measurement (Sakano et al., arXiv:1205.3005)."}, "notes": ["The bands, and so the gap, were made self-consistent with spin–orbit coupling, with no atom moved.", "The crystal has an inversion, which with time reversal keeps every level twofold, so no band's spins are split.", "The remaining notes are on the crystal's structure and ground state.", "The gap of a halide in r²SCAN+rVV10 is typically 25 to 35% too narrow, by our tests."], "values": {"r²SCAN_gap_without_the_coupling_eV": 6.79, "r²SCAN_gap_with_the_coupling_eV": 6.76, "valence_top_at": "Γ", "conduction_bottom_at": "Γ", "valence_spin_splitting_meV": 0, "valence_spin_splitting_coefficient_α_eV_Å": 0, "conduction_spin_splitting_meV": 0, "conduction_spin_splitting_coefficient_α_eV_Å": 0}, "structure": {"cell": {"a": 6.015, "c": 26.213}, "sites": [["K", "3a", 0, 0, 0], ["Na", "3b", 0, 0, 0.5], ["B", "6c", 0, 0, 0.2542], ["Cl", "6c", 0, 0, 0.3247], ["Cl", "18f", 0.0284, 0.3059, 0.7691]], "relaxed_in": "r²SCAN+rVV10", "starting_structure": "a calculated one from the Alexandria database"}, "ground_state": {"method": "r²SCAN+rVV10", "program": "dft", "energy_above_hull_meV_per_atom": 0, "magnetic_order": "none"}, "notes_on_the_results": {"notes": ["Without the coupling, neither edge is a threefold level that lies clear of the other bands, so no split-off energy is given."]}, "run_times": {"this_property": ["r²SCAN single point, 2 runs (12 atoms): 5 s (32 k-points) and 15 s (196 k-points) on 4 vCPUs (Intel Xeon).", "r²SCAN single point with band energies, 2 runs (12 atoms, 32 k-points): 15 s (bands at 41 k-points) and 17 s (bands at 50 k-points) on 4 vCPUs (Intel Xeon).", "r²SCAN+SOC single point with band energies (12 atoms, 32 k-points, with a search for the band edges over many further k-points): 17 s on 16 vCPUs (Intel Xeon).", "Together these used 8.0 vCPU-minutes."]}}